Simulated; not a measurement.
{"formula": "RbTlPbO3", "space_group": "P2_1/m", "property": "band gap", "method": {"name": "HSE06, without phonons or spin–orbit coupling, but for the values that name the coupling", "program": "dft", "known_error": "In our tests on 150 semiconductors to which it gave 1 to 4 eV, HSE06 missed the measured gap by 0.3 eV on average, and was up to about 1 eV too narrow in ionic ones."}, "notes": ["HSE06's band edges were sought on its k-mesh, at points where the ground state's bands lie at or near their edges, and where its own levels pointed to a narrower gap. So a place that symmetry doesn't fix is usually taken from those bands, and is only rough.", "The change that spin–orbit coupling makes to the gap is from HSE06 made self-consistent with it.", "Coordinates of k are in the reciprocal axes of the conventional cell."], "values": {"band_gap_eV": 2.15, "gap_type": "indirect", "valence_top_at": "near k = (0, 0.33, 0)", "conduction_bottom_at": "zone-boundary point k = (0, 0, 0.5)", "least_direct_gap_eV": 2.3, "least_direct_gap_at": "zone-boundary point k = (0, 0, 0.5)", "band_gap_with_spin_orbit_eV": 2.17, "least_direct_gap_with_spin_orbit_eV": 2.28}, "structure": {"cell": {"a": 7.394, "b": 3.408, "c": 10.07, "beta": 95.2}, "sites": [["Rb", "2e", 0.1391, 0.25, 0.1869], ["Tl", "2e", 0.633, 0.25, 0.1136], ["Pb", "2e", 0.1966, 0.25, 0.5655], ["O", "2e", 0.1792, 0.25, 0.8352], ["O", "2e", 0.5755, 0.25, 0.8887], ["O", "2e", 0.8952, 0.25, 0.5753]], "relaxed_in": "r²SCAN", "starting_structure": "a calculated one from the Alexandria database"}, "ground_state": {"method": "r²SCAN", "program": "dft", "energy_above_hull_meV_per_atom": 70, "band_gap_eV": 1.5, "band_gap_with_spin_orbit_eV": 1.48, "magnetic_order": "none"}, "run_times": {"this_property": ["HSE06 single point with band energies, 2 runs (12 atoms): 12 s (18 k-points, bands at 2 k-points) and 19 s (36 k-points, bands at 6 k-points) on 16 vCPUs (Intel Xeon).", "HSE06+SOC single point with band energies (12 atoms, 18 k-points, bands at 2 k-points): 2.3 min on 16 vCPUs (Intel Xeon).", "Together these used 45 vCPU-minutes."]}}